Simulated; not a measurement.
{"formula": "CaMnTe2", "space_group": "P-3m1", "property": "dielectric response", "method": {"name": "r²SCAN+rVV10 finite displacements for the vibrations and the Born charges, by forces and Berry phases, and HSE06 perturbation theory for the electronic permittivity, at 0 K, in its magnetic order and averaged over that order's domains", "program": "dft", "known_error": "In our tests of this method on magnetic insulators in which HSE06 gave a value, most of them with a U, the electronic permittivity was typically 5% from the measured one (12 crystals, whose mean errors reached 10%), and the static one typically 7% (15, many measured at room temperature, whose mean errors reached 21%)."}, "notes": ["The indices and the reflectance, at normal incidence, hold well below the gap and above the vibrations, and the polarisability is by Clausius and Mossotti's relation. A single permittivity is a mean over directions, and the single index and the reflectance follow from the mean electronic permittivity. The principal indices are listed lowest first, and the birefringence is their spread.", "Tensors have x along a and y in the plane of a and b, and a Born tensor is that of the atom at its site's listed position, with a row for each direction of the field.", "The listed frequencies are harmonic, at Γ and transverse, with each degenerate set given once. Stability away from Γ wasn't calculated.", "The values leave out spin–orbit coupling.", "The remaining notes are on the crystal's structure and ground state.", "Without a U, the gap in r²SCAN+rVV10 of a compound with moments on an open d shell can be several times too narrow.", "r²SCAN+rVV10 can choose the wrong magnetic order, or give one to a crystal that really has none."], "caution": "Some of these results are doubtful; see the notes after them.", "values": {"static_permittivity": 16.4, "electronic_permittivity": 7.7, "ionic_permittivity": 8.66, "refractive_index": 2.77, "principal_refractive_indices": [2.762, 2.781, 2.781], "birefringence": 0.02, "reflectance_below_the_gap": 0.221, "electronic_polarisability_Å3_per_formula_unit": 18.6, "static_permittivity_tensor": [[16.4, 0, 0], [0, 16.4, 0], [0, 0, 16.3]], "electronic_permittivity_tensor": [[7.74, 0, 0], [0, 7.74, 0], [0, 0, 7.63]], "born_charges_e": [{"site": "Ca", "mean": 2.43, "tensor": [[2.14, 0, 0], [0, 2.14, 0], [0, 0, 3.01]]}, {"site": "Mn", "mean": 2.66, "tensor": [[2.88, 0, 0], [0, 2.88, 0], [0, 0, 2.23]]}, {"site": "Te", "mean": -2.55, "tensor": [[-2.51, 0, 0], [0, -2.51, 0], [0, 0, -2.62]]}], "infrared_active_frequencies_cm-1": [103, 135, 159, 232], "permittivity_that_each_adds": [2.69, 2.63, 3.08, 0.26], "other_optical_frequencies_cm-1": [89, 124], "highest_polar_longitudinal_frequency_cm-1": 251}, "structure": {"cell": {"a": 4.265, "c": 7.151}, "sites": [["Ca", "1a", 0, 0, 0], ["Mn", "1b", 0, 0, 0.5], ["Te", "2d", "1/3", "2/3", 0.2749]], "relaxed_in": "r²SCAN+rVV10", "starting_structure": "a calculated one from the Alexandria database"}, "ground_state": {"method": "r²SCAN+rVV10", "program": "dft", "energy_above_hull_meV_per_atom": 60, "magnetic_order": "antiferromagnetic"}, "notes_on_the_results": {"notes": ["Those differ slightly, which adds to the error of any difference between the runs, and can by itself fail a check.", "Perturbation theory here doesn't take r²SCAN with spin, so the electronic permittivity is HSE06's, on the same structure. The field's k-mesh was a little too coarse. So HSE06's response is corrected by half of the change that PBEsol+U shows from that mesh to a converged one, since HSE06's electronic permittivity changed by about that share in our tests. Uncorrected, the mean electronic permittivity is 7.57.", "Of the 8.66 that the ions add to the mean permittivity, 3.08 comes from the vibration at 159 cm⁻¹ (kinetic energy 76% Ca and 20% Te), 2.69 from that at 103 cm⁻¹ (80% Mn and 13% Ca) and 2.63 from that at 135 cm⁻¹ (61% Mn, 26% Te and 13% Ca). The polar vibrations' mean frequency, weighted by what each adds and taken over inverse squares, is 128 cm⁻¹.", "The lowest optical vibration's kinetic energy is 100% Te, and the highest one's 75% Ca and 23% Mn.", "Where the gap without exact exchange is narrow or closed, as it is here, HSE06's electronic permittivity can be far off.", "The structure's symmetry forbids piezoelectricity.", "For comparison, the crystal was relaxed again and calculated wholly in PBEsol, with a U of 3.9 eV on Mn, without dispersion forces. Its volume there is 0.7% smaller. Its gap on the k-mesh is then 1.30 eV. That gives a mean electronic permittivity of 9.04 and a static one of 17.0, with the lowest vibration at 88 cm⁻¹. That relaxation, and any run in PBEsol with phonons or Berry phases, count in this record's times, but not in its values."]}, "run_times": {"this_property": ["r²SCAN+rVV10 finite-difference Γ-point phonons with their ground state (16 atoms, 50 k-points, spin-polarised): 8.1 min on 16 vCPUs (Intel Xeon).", "r²SCAN+rVV10 single point with Berry-phase polarisation, 13 runs (16 atoms, 5×5×5 k-mesh, spin-polarised): 28 s to 3.1 min each on 16 vCPUs (Intel Xeon), summing to 22 min.", "HSE06 single point (16 atoms, 24 k-points, spin-polarised): 87 s on 16 vCPUs (Intel Xeon).", "HSE06 DFPT permittivity and Born charges with their ground state (16 atoms, 24 k-points, spin-polarised): 50 min on 32 vCPUs (Intel Xeon).", "PBEsol+U single point (16 atoms, 24 k-points, spin-polarised): 12 s on 4 vCPUs (Intel Xeon).", "PBEsol+U single point, 2 runs (16 atoms, 96 k-points, spin-polarised): 9 to 13 s each on 16 vCPUs.", "PBEsol+U single point with band energies, 6 runs (16 atoms, 96 k-points, spin-polarised): from 14 s (bands at 22 k-points) to 39 s (bands at 33 k-points) on 16 vCPUs, summing to 3.2 min.", "PBEsol+U DFPT permittivity and Born charges with their ground state (16 atoms, 24 k-points, spin-polarised): 3.8 min on 16 vCPUs (Intel Xeon).", "PBEsol+U DFPT permittivity and Born charges with their ground state (16 atoms, 50 k-points, further k-points of its own for the field's response, spin-polarised): 94 s on 16 vCPUs (AMD EPYC).", "PBEsol+U relaxation (16 atoms, 24 k-points, spin-polarised, 4 steps): 8 s on 16 vCPUs (Intel Xeon).", "PBEsol+U DFPT Γ-point phonons, permittivity and Born charges with their ground state (16 atoms, 50 k-points, further k-points of its own for the field's response, spin-polarised): 7.5 min on 16 vCPUs (Intel Xeon).", "Together these used 39 vCPU-hours."]}}